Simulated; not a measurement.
{"formula": "FeSn(BO3)2", "space_group": "P-1", "property": "band gap", "method": {"name": "HSE06, without phonons or spin–orbit coupling, but for the values that name the coupling", "program": "dft", "known_error": "In our tests on 44 magnetic insulators of 3d metals, HSE06 missed the measured gap, mostly an edge of absorption, by 0.7 eV on average, and was usually too wide."}, "notes": ["Whether the gap is direct is judged in the zone of the magnetic cell, which is twice as large as the crystal's primitive cell and folds its bands.", "Excitations within a partly filled d shell can absorb light far below this gap.", "That is with the moments along c, and is only an estimate, since a magnet's band edges may be other states in the two methods.", "The remaining notes are on the crystal's structure and ground state.", "The crystal's structure is within 0.1 Å of space group R-3.", "r²SCAN+U can choose the wrong magnetic order, or give one to a crystal that really has none.", "With a U, an order of the d orbitals can distort a crystal far more than it really does."], "structure": {"cell": {"a": 4.731, "b": 4.749, "c": 5.739, "alpha": 90.47, "beta": 113.99, "gamma": 119.7}, "sites": [["Fe", "1a", 0, 0, 0], ["Sn", "1g", 0, 0.5, 0.5], ["B", "2i", 0.4921, 0.2462, 0.7396], ["O", "2i", 0.2072, 0.9544, 0.742], ["O", "2i", 0.2133, 0.7464, 0.2599], ["O", "2i", 0.4835, 0.5314, 0.7401]], "relaxed_in": "r²SCAN+U (U = 2.5 eV on Fe)", "starting_structure": "a calculated one, made by putting other elements into a structure from the Materials Project or the Crystallography Open Database and relaxing it with the learned potential PET-OMat"}, "values": {"band_gap_eV": 3.02, "gap_type": "direct", "least_direct_gap_eV": 3.02, "band_gap_with_spin_orbit_eV": 3.02, "sizes_of_the_largest_moments_within_atomic_spheres_μB": {"Fe": 3.53}}, "ground_state": {"method": "r²SCAN+U", "program": "dft", "energy_above_hull_meV_per_atom": 0, "band_gap_eV": 2.47, "band_gap_with_spin_orbit_eV": 2.47, "magnetic_order": "antiferromagnetic"}, "notes_on_the_results": {"notes": ["Spin–orbit coupling doesn't change the gap in r²SCAN+U on this structure, and so is taken not to change HSE06's.", "The remaining notes are on the crystal's structure and ground state.", "The crystal's relaxation began in space group R-3 with 10 atoms in the primitive cell, and didn't keep that symmetry."]}, "run_times": {"this_property": ["HSE06 single point with band energies (20 atoms, 48 k-points, bands at 4 k-points, spin-polarised): 92 s on 16 vCPUs (AMD EPYC)."]}}